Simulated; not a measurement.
{"formula": "ScZnGe2", "space_group": "I4/mmm", "property": "electric field gradients and quadrupole couplings", "method": {"name": "r²SCAN", "program": "dft", "known_error": "In our tests on 74 crystals, 83 quadrupole couplings of various elements lay typically 10% from the measured ones, and within 25% four times in five, though small ones can be far off."}, "notes": ["The gradients are for atoms at rest. Vzz is the tensor's principal value of largest size. A coupling is the size of eQVzz/h, for the isotope's tabulated quadrupole moment Q (Stone, IAEA, INDC(NDS)-0833, 2021). A site's number counts its element's sites in the structure's order."], "caution": "Some of these results are doubtful; see the notes after them.", "values": {"sites": {"Sc": {"Vzz_1e21_V_per_m2": 1.3, "asymmetry": 0.0, "Vzz_axis": "along c", "isotope": "45Sc", "quadrupole_coupling_size_MHz": 6.9, "highest_NQR_line_MHz": 1.48}, "Zn": {"Vzz_1e21_V_per_m2": -0.11, "asymmetry": 0.0, "isotope": "67Zn", "quadrupole_coupling_size_MHz": 0.313, "highest_NQR_line_MHz": 0.094}, "Ge1": {"Vzz_1e21_V_per_m2": 11.7, "asymmetry": 0.88, "isotope": "73Ge", "quadrupole_coupling_size_MHz": 55.6, "highest_NQR_line_MHz": 8.67}, "Ge2": {"Vzz_1e21_V_per_m2": 12.6, "asymmetry": 0.0, "isotope": "73Ge", "quadrupole_coupling_size_MHz": 59.6, "highest_NQR_line_MHz": 9.93}}}, "structure": {"cell": {"a": 3.898, "c": 18.15}, "sites": [["Sc", "4e", 0, 0, 0.1152], ["Zn", "4d", 0, 0.5, 0.25], ["Ge", "4c", 0, 0.5, 0], ["Ge", "4e", 0, 0, 0.3465]], "relaxed_in": "r²SCAN", "starting_structure": "a calculated one from the Alexandria database"}, "ground_state": {"method": "r²SCAN", "program": "dft", "energy_above_hull_meV_per_atom": 49, "magnetic_order": "none"}, "notes_on_the_results": {"notes": ["At Zn, Ge1 and Ge2, a coarser mesh of k-points may change the gradient by up to a quarter, or by 0.04 × 10²¹ V/m² where it is small.", "Where the asymmetry is near 1, Vzz's sign and axis say little."]}, "run_times": {"this_property": ["r²SCAN single point with electric field gradients (8 atoms, 3,087 k-points): 9 s on 16 vCPUs (AMD EPYC).", "r²SCAN single point with electric field gradients (8 atoms, 1,600 k-points): 28 s on 4 vCPUs (AMD EPYC).", "Together these used 4.3 vCPU-minutes."]}}